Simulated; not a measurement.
{"material": "ZrSe₂ on HfS₂", "family": "stacked monolayers of transition-metal dichalcogenides", "design": {"first": "HfS2", "second": "ZrSe2"}, "what": "The band offsets of one monolayer on another. The barrier for an electron is the second sheet's conduction edge less the first's, and for a hole the first's valence edge less the second's. Where a sheet's two faces are of different elements, the one named last faces the other sheet. A polar sheet's free structure may be given either way up. No sheet's stability was tested. Structures are Cartesian, in Å.", "method": "Each free sheet is relaxed in r²SCAN+rVV10 within its structure type, after a rough relaxation in PBEsol. Its band edges against the vacuum are HSE06's, with r²SCAN's shift by spin–orbit coupling. A slightly strained common cell, relaxed in r²SCAN+rVV10, adds the dipole that joining makes. It stands for a twisted or incommensurate stack, on which the spacing and binding depend. The sheets' mixing of states and screening of each other are left out, as are excitons, and an alloy is one ordered cell. All is in VASP, without spin polarisation.", "check_against_measurements": {"summary": "Five measured barriers for electrons, all between dichalcogenides of Mo, W or Pt, were missed by 0.07 eV on average, and the difference between two that share a sheet by 0.13 eV, against 0.29 for predicting no change. Three are differences of excitons' energies that neglect their binding, so are probably too small (Baranowski 2017, Catanzaro 2023, Zhao 2024), one is converted from a valence offset (Li 2021, with Goryca 2019's gaps), and the only one from tunnelling spectra was missed by 0.26 eV (Zhang 2025). No polar sheet, no sheet of Zr, Hf or Pd, and no gap or binding energy was checked.", "properties": {"barrier for electrons": {"bar": "missed, with only five measured junctions and four independent changes, where it asks for six of each (their error in a change was 0.13 eV, against 0.29 for predicting none)", "least_change_taken_as_resolved": "0.3 eV"}}, "failed": {"barrier for holes": "an error in a change of 1.12 eV, against a bar of 0.35 and 1.07 for predicting no change, mostly through three doubtful measurements among nine"}}, "caution": "Some of these results are doubtful; see the notes after them.", "first": {"name": "HfS2", "formula": "HfS2", "structure_type": "octahedra, like CdI₂", "edges_against_the_facing_vacuum_eV": {"r2SCAN": {"valence": -6.692, "conduction": -5.065}, "HSE06": {"valence": -6.999, "conduction": -4.911}, "HSE06_with_spin_orbit_shift": {"valence": -6.925, "conduction": -4.918}}, "edges_in_this_cell's_zone": ["Γ", "M"], "gap_eV": 2.007, "least_direct_gap_eV": 2.883, "vacuum_rise_from_far_to_facing_side_eV": 0.0, "before_relaxing": {"symbols": ["S", "Hf", "S"], "cell": [[3.6465, 0.0, 0.0], [-1.82325, 3.157962, 0.0], [0.0, 0.0, 16.877623]], "positions": [[-0.0, 2.105308, 7.0], [0.0, 0.0, 8.438812], [1.82325, 1.052654, 9.877623]]}, "relaxed": {"symbols": ["S", "Hf", "S"], "cell": [[3.628752, 0.0, 0.0], [-1.814376, 3.142591, 0.0], [0.0, 0.0, 16.875097]], "positions": [[-0.0, 2.095061, 7.0], [-0.0, 0.0, 8.437548], [1.814376, 1.04753, 9.875097]]}}, "second": {"name": "ZrSe2", "formula": "ZrSe2", "structure_type": "octahedra, like CdI₂", "edges_against_the_facing_vacuum_eV": {"r2SCAN": {"valence": -5.984, "conduction": -5.126}, "HSE06": {"valence": -6.212, "conduction": -4.981}, "HSE06_with_spin_orbit_shift": {"valence": -6.053, "conduction": -4.978}}, "edges_in_this_cell's_zone": ["Γ", "M"], "gap_eV": 1.075, "least_direct_gap_eV": 1.757, "vacuum_rise_from_far_to_facing_side_eV": -0.0, "before_relaxing": {"symbols": ["Se", "Zr", "Se"], "cell": [[3.8896, 0.0, 0.0], [-1.9448, 3.368492, 0.0], [0.0, 0.0, 17.069465]], "positions": [[0.0, 2.245662, 7.0], [0.0, 0.0, 8.534733], [1.9448, 1.122831, 10.069465]]}, "relaxed": {"symbols": ["Se", "Zr", "Se"], "cell": [[3.796468, 0.0, 0.0], [-1.898234, 3.287837, 0.0], [0.0, 0.0, 17.132523]], "positions": [[-0.0, 2.191892, 7.0], [-0.0, 0.0, 8.566262], [1.898234, 1.095946, 10.132523]]}}, "alignment": "type I, with both carriers lowest in ZrSe₂", "barriers_from_first_into_second_eV": {"electron": -0.059, "hole": -0.873}, "stack": {"principal_strains": [[0.0026, 0.0026], [-0.0026, -0.0026]], "spacing_A": 3.358, "rigid_binding_meV_per_A2": 13.71, "rise_of_second_sheet_by_the_dipole_eV": 0.001, "before_relaxing": {"symbols": ["S", "Hf", "S", "S", "Hf", "S", "S", "Hf", "S", "S", "Hf", "S", "S", "Hf", "S", "S", "Hf", "S", "S", "Hf", "S", "S", "Hf", "S", "S", "Hf", "S", "S", "Hf", "S", "S", "Hf", "S", "S", "Hf", "S", "S", "Hf", "S", "Se", "Zr", "Se", "Se", "Zr", "Se", "Se", "Zr", "Se", "Se", "Zr", "Se", "Se", "Zr", "Se", "Se", "Zr", "Se", "Se", "Zr", "Se", "Se", "Zr", "Se", "Se", "Zr", "Se", "Se", "Zr", "Se", "Se", "Zr", "Se", "Se", "Zr", "Se"], "cell": [[13.117544, 0.0, 0.0], [-6.558772, 11.360126, 0.0], [0.0, 0.0, 23.34662]], "positions": [[-1.513563, 9.029843, 7.0], [-3.027126, 10.48627, 8.437548], [-3.531647, 8.447273, 9.875097], [2.018084, 8.155987, 7.0], [0.504521, 9.612414, 8.437548], [-0.0, 7.573417, 9.875097], [5.54973, 7.282132, 7.0], [4.036167, 8.738558, 8.437548], [3.531646, 6.699562, 9.875097], [9.081377, 6.408276, 7.0], [7.567814, 7.864702, 8.437548], [7.063293, 5.825706, 9.875097], [-0.504521, 5.53442, 7.0], [-2.018084, 6.990847, 8.437548], [-2.522605, 4.95185, 9.875097], [3.027126, 4.660564, 7.0], [1.513563, 6.116991, 8.437548], [1.009041, 4.077994, 9.875097], [6.558772, 3.786708, 7.0], [5.045209, 5.243135, 8.437548], [4.540688, 3.204138, 9.875097], [10.090419, 2.912853, 7.0], [8.576856, 4.369279, 8.437548], [8.072334, 2.330282, 9.875097], [0.504521, 2.038997, 7.0], [-1.009042, 3.495423, 8.437548], [11.603981, 1.456427, 9.875097], [4.036168, 1.165141, 7.0], [2.522605, 2.621567, 8.437548], [2.018083, 0.582571, 9.875097], [7.567814, 0.291285, 7.0], [6.054251, 1.747712, 8.437548], [-1.009042, 11.068841, 9.875097], [4.540688, 10.777555, 7.0], [9.585898, 0.873856, 8.437548], [2.522604, 10.194985, 9.875097], [-5.045209, 9.903699, 7.0], [0.0, 0.0, 8.437548], [6.054251, 9.321129, 9.875097], [9.055029, 0.169999, 16.34662], [10.148158, 2.063354, 14.780358], [7.9619, 2.063354, 13.214097], [5.775643, 5.850062, 16.34662], [6.868772, 7.743417, 14.780358], [4.682514, 7.743417, 13.214097], [5.775643, 2.063354, 16.34662], [6.868772, 3.956709, 14.780358], [4.682514, 3.956708, 13.214097], [-0.783129, 9.636771, 16.34662], [6.868772, 0.17, 14.780358], [4.682515, 0.17, 13.214097], [2.496257, 7.743417, 16.34662], [3.589386, 9.636771, 14.780358], [1.403128, 9.636771, 13.214097], [2.496257, 3.956708, 16.34662], [3.589386, 5.850063, 14.780358], [1.403128, 5.850063, 13.214097], [2.496257, 0.169999, 16.34662], [3.589386, 2.063354, 14.780358], [1.403128, 2.063354, 13.214097], [-0.783129, 5.850062, 16.34662], [0.31, 7.743417, 14.780358], [-1.876258, 7.743417, 13.214097], [-0.783129, 2.063354, 16.34662], [0.31, 3.956709, 14.780358], [-1.876258, 3.956708, 13.214097], [5.775643, 9.636771, 16.34662], [0.31, 0.17, 14.780358], [11.241287, 0.17, 13.214097], [-4.062515, 7.743417, 16.34662], [-2.969386, 9.636771, 14.780358], [-5.155644, 9.636771, 13.214097], [9.055029, 3.956708, 16.34662], [-2.969386, 5.850063, 14.780358], [7.9619, 5.850063, 13.214097]]}, "relaxed": {"symbols": ["S", "Hf", "S", "S", "Hf", "S", "S", "Hf", "S", "S", "Hf", "S", "S", "Hf", "S", "S", "Hf", "S", "S", "Hf", "S", "S", "Hf", "S", "S", "Hf", "S", "S", "Hf", "S", "S", "Hf", "S", "S", "Hf", "S", "S", "Hf", "S", "Se", "Zr", "Se", "Se", "Zr", "Se", "Se", "Zr", "Se", "Se", "Zr", "Se", "Se", "Zr", "Se", "Se", "Zr", "Se", "Se", "Zr", "Se", "Se", "Zr", "Se", "Se", "Zr", "Se", "Se", "Zr", "Se", "Se", "Zr", "Se", "Se", "Zr", "Se"], "cell": [[13.117544, 0.0, 0.0], [-6.558772, 11.360126, 0.0], [0.0, 0.0, 23.36606]], "positions": [[-1.514307, 9.028564, 7.001346], [-3.027593, 10.4862, 8.435115], [-3.532545, 8.447186, 9.870702], [2.018001, 8.157113, 7.001436], [0.504525, 9.61246, 8.434503], [0.000961, 7.573826, 9.872717], [5.549601, 7.282454, 7.002267], [4.03658, 8.738987, 8.43518], [3.53122, 6.699524, 9.870975], [9.080302, 6.410249, 7.000207], [7.56768, 7.865272, 8.435456], [7.057906, 5.826119, 9.863695], [-0.503237, 5.534456, 7.001487], [-2.018061, 6.991014, 8.434953], [-2.524051, 4.953537, 9.86755], [3.025951, 4.659307, 7.000337], [1.513834, 6.11718, 8.434946], [1.008429, 4.077357, 9.869908], [6.558369, 3.787032, 7.0], [5.044969, 5.243308, 8.434115], [4.5406, 3.198871, 9.861763], [10.090715, 2.913315, 7.002133], [8.577106, 4.369958, 8.433711], [8.074041, 2.332889, 9.856857], [0.505797, 2.038444, 7.000897], [-1.008578, 3.495283, 8.43464], [11.60604, 1.459978, 9.869507], [4.036133, 1.164814, 7.002136], [2.522375, 2.62115, 8.434878], [2.019522, 0.579499, 9.872026], [7.569914, 0.290916, 7.000061], [6.054392, 1.747531, 8.433493], [-1.006855, 11.067002, 9.865246], [4.541552, 10.778855, 7.000793], [9.58656, 0.873866, 8.434255], [2.525923, 10.196659, 9.866658], [-5.046123, 9.903226, 7.000852], [0.000156, -8.3e-05, 8.435833], [6.05294, 9.322436, 9.873613], [9.055483, 0.169592, 16.365211], [10.148687, 2.062937, 14.79515], [7.961169, 2.06131, 13.236125], [5.77619, 5.850883, 16.365215], [6.868513, 7.743651, 14.794476], [4.684767, 7.744415, 13.222732], [5.775045, 2.063432, 16.366031], [6.867913, 3.956099, 14.795108], [4.683375, 3.960783, 13.231068], [-0.782885, 9.636527, 16.365962], [6.867676, 0.16951, 14.795361], [4.678801, 0.172284, 13.228449], [2.496365, 7.743158, 16.36606], [3.588631, 9.635851, 14.794542], [1.400123, 9.635608, 13.225354], [2.496023, 3.956538, 16.365948], [3.588216, 5.850727, 14.795427], [1.403537, 5.850991, 13.222404], [2.495784, 0.17055, 16.365228], [3.588879, 2.063042, 14.795066], [1.401995, 2.064493, 13.222202], [-0.782846, 5.850585, 16.365253], [0.309707, 7.742993, 14.79565], [-1.876, 7.743267, 13.222326], [-0.783442, 2.062889, 16.366058], [0.309558, 3.95574, 14.794966], [-1.874434, 3.953653, 13.225997], [5.776445, 9.636239, 16.365954], [0.309288, 0.169927, 14.79418], [11.240602, 0.166401, 13.224071], [-4.062293, 7.74414, 16.366046], [-2.970599, 9.635459, 14.794336], [-5.155229, 9.63789, 13.219675], [9.055882, 3.956543, 16.365908], [-2.969924, 5.850177, 14.795381], [7.966486, 5.850228, 13.229554]]}}, "notes_on_the_results": {"warnings": ["One barrier is too near zero for this method to settle the type of alignment."]}, "run_times": ["r²SCAN+rVV10 relaxation of a free sheet in VASP, on 9×9 k-points (3 atoms): 265 s on 16 vCPUs (Intel Xeon).", "r²SCAN and HSE06 bands of a free sheet in VASP, on 18×18 k-points (3 atoms): 206 s on 16 vCPUs (Intel Xeon).", "r²SCAN bands of a free sheet with spin–orbit coupling in VASP, on 36×36 k-points (3 atoms): 525 s on 16 vCPUs (AMD EPYC).", "r²SCAN+rVV10 relaxation of a free sheet in VASP, on 8×8 k-points (3 atoms): 303 s on 16 vCPUs (Intel Xeon).", "r²SCAN and HSE06 bands of a free sheet in VASP, on 12×12 k-points (3 atoms): 206 s on 16 vCPUs (AMD EPYC).", "r²SCAN bands of a free sheet with spin–orbit coupling in VASP, on 24×24 k-points (3 atoms): 168 s on 16 vCPUs (AMD EPYC).", "r²SCAN+rVV10 search for the stack's spacing in VASP, on 2×2 k-points (75 atoms): 426 s on 60 vCPUs (Intel Xeon).", "r²SCAN+rVV10 relaxation of the stack in VASP, on 2×2 k-points (75 atoms): 2,394 s on 60 vCPUs (Intel Xeon).", "r²SCAN+rVV10 energy and dipole of the stack in VASP, on 2×2 k-points (75 atoms): 576 s on 60 vCPUs (Intel Xeon).", "r²SCAN+rVV10 energy and dipole of the stack's lower sheet in VASP, on 2×2 k-points (39 atoms): 1,039 s on 60 vCPUs (AMD EPYC).", "r²SCAN+rVV10 energy and dipole of the stack's upper sheet in VASP, on 2×2 k-points (36 atoms): 693 s on 60 vCPUs (Intel Xeon)."]}